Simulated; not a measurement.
{"formula": "MoRhPd2", "space_group": "R3m", "property": "relaxed structure and formation energy", "method": {"name": "r²SCAN", "program": "dft", "known_error": "On alloys and other crystals with few anions or none in our tests, it missed measured formation enthalpies by 0.05 eV per atom and volumes by 1.5% on average. Its competing phases and elements may have used any of our builds. Put on one zero, their energies agreed within 0.13 meV per atom in nine of ten, but about one magnetic run in fifty ended in another state."}, "notes": ["A learned potential took the relaxation's first steps, and DFT finished it. No distortion of lower symmetry was looked for, except any that an order of spins or orbitals brings, so the crystal may be unstable against one.", "The hull is built from a list of measured and predicted phases of these elements, in the same method. Most of those were relaxed by a learned potential and then loosely by DFT, which in a few left the potential's cell as it was.", "In our tests the cohesive energies of 22 transition metals missed by 0.4 eV per atom on average, and a compound carries its elements' errors in proportion.", "The states at the Fermi level are averaged over about 0.1 eV.", "A label such as Pd1 counts that element's sites, in the structure's order.", "The formation energy is relative to bcc Mo, fcc Rh and fcc Pd (ferromagnetic in r²SCAN, unlike the real metal; the moments lower that metal by about 10 meV per Pd atom).", "Our list of phases has no other structure of this formula, so none was compared.", "The relaxed crystal is itself among the listed phases, one from the Materials Project."], "structure": {"cell": {"a": 2.747, "c": 27.05}, "sites": [["Mo", "3a", 0, 0, 0], ["Rh", "3a", 0, 0, 0.2549], ["Pd", "3a", 0, 0, 0.5025], ["Pd", "3a", 0, 0, 0.7499]], "relaxed_in": "r²SCAN", "before_relaxation": {"source": "a calculated one from the Alexandria database", "space_group": "R3m", "cell": {"a": 2.778, "c": 27.156}, "sites": [["Mo", "3a", 0, 0, 0], ["Rh", "3a", 0, 0, 0.2559], ["Pd", "3a", 0, 0, 0.5029], ["Pd", "3a", 0, 0, 0.75]]}}, "values": {"formation_energy_eV_per_atom": -0.064, "energy_above_hull_meV_per_atom": 86, "cohesive_energy_eV_per_atom": 4.88, "band_gap_eV": 0.0, "states_at_fermi_level_per_eV_per_atom": 0.88, "unenhanced_sommerfeld_coefficient_mJ_per_K2_per_mol_of_atoms": 2.08, "density_g_per_cm3": 11.6, "volume_Å3_per_atom": 14.73, "magnetic_order": "none", "dimensions_of_bonding": 3, "is_polar": true, "nearest_neighbours_Å": {"Mo–Rh": 2.65, "Pd–Pd": 2.75}, "neighbours": {"Mo": "3 Rh at 2.65 Å, 6 Mo at 2.75 Å and 3 Pd at 2.75 Å [cuboctahedron]", "Rh": "3 Mo at 2.65 Å, 6 Rh at 2.75 Å and 3 Pd at 2.81 Å [cuboctahedron]", "Pd1": "9 Pd (6 at 2.75 and 3 at 2.82 Å) and 3 Rh at 2.81 Å [cuboctahedron]", "Pd2": "9 Pd (6 at 2.75 and 3 at 2.82 Å) and 3 Mo at 2.75 Å [cuboctahedron]"}, "lowest_mixture_of_other_formulas": [{"formula": "MoPd8", "space_group": "I4/mmm", "share_of_atoms": 0.375, "formation_energy_eV_per_atom": -0.092, "structure_is_from": "Alexandria"}, {"formula": "MoRh2", "space_group": "Pnma", "share_of_atoms": 0.375, "formation_energy_eV_per_atom": -0.256, "structure_is_from": "Alexandria"}, {"formula": "MoPd2", "space_group": "Immm", "share_of_atoms": 0.25, "formation_energy_eV_per_atom": -0.079, "structure_is_from": "the Materials Project"}], "energy_above_that_mixture_meV_per_atom": 86}, "notes_on_the_results": {"notes": ["No lower state came from starting with parallel or opposed spins. The first, coarse run had moments, which died in the relaxation."]}, "run_times": {"relaxation_and_ground_state": ["The learned potential PET-MAD, first guess at the structure, which DFT may not use (4 atoms): 16 s on 4 vCPUs (AMD EPYC).", "r²SCAN single point, 15 runs: from 8 s (4 atoms, 784 k-points, light settings) to 27 s (8 atoms, 361 k-points, spin-polarised, light settings) on 4 vCPUs (Intel Xeon), summing to 3.9 min.", "r²SCAN single point, 2 runs (8 atoms, 392 k-points, spin-polarised, light settings): 16 to 17 s each on 16 vCPUs (Intel Xeon).", "r²SCAN relaxation, 2 runs (4 atoms, 675 k-points, spin-polarised): 26 s (6 steps) and 53 s (7 steps) on 4 vCPUs (Intel Xeon).", "r²SCAN relaxation (4 atoms, 3,456 k-points, 6 steps): 21 s on 16 vCPUs (Intel Xeon).", "r²SCAN single point with band energies (4 atoms, 784 k-points, bands at 338 k-points): 24 s on 4 vCPUs (Intel Xeon).", "Together these used 38 vCPU-minutes."]}}